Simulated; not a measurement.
{"formula": "RuIr3Ga4", "space_group": "I4/mmm", "property": "Mössbauer parameters", "of": {"nucleus": "99Ru"}, "method": {"name": "r²SCAN", "program": "dft", "known_error": "In our tests its isomer shifts missed 11 measured ones by 0.06 mm/s on average, of a range of 1.9."}, "notes": ["The parameters are for atoms at rest. Velocities are for the γ ray of 89.4 keV. The coupling is eQVzz, for the excited level's tabulated quadrupole moment Q of +231 mb (Stone, IAEA, INDC(NDS)-0833, 2021).", "The isomer shift is against Ru metal, from the density at the nucleus by a straight line that is fitted to the measured shifts of 11 sites. Four of those are complex ions, which we calculated in salts of our own choice. We haven't compared this nucleus's calculated couplings with measured ones.", "Spin–orbit coupling is left out, which can move the gradients at and beside Ir. In our tests it moved some heavy elements' by next to nothing, and Bi's in Bi₂Se₃ by over half."], "caution": "Some of these results are doubtful; see the notes after them.", "values": {"sites": {"Ru": {"isomer_shift_mm_per_s": -0.67, "quadrupole_coupling_mm_per_s": 0.06, "Vzz_1e21_V_per_m2": 0.77, "asymmetry": 0, "Vzz_axis": "along c"}}}, "structure": {"cell": {"a": 4.261, "c": 12.067}, "sites": [["Ru", "2a", 0, 0, 0], ["Ir", "2b", 0, 0, 0.5], ["Ir", "4e", 0, 0, 0.2494], ["Ga", "8g", 0, 0.5, 0.1227]], "relaxed_in": "r²SCAN", "starting_structure": "a guess, made by putting other elements into another crystal's structure, and relaxing or resizing it with learned potentials"}, "ground_state": {"method": "r²SCAN", "program": "dft", "energy_above_hull_meV_per_atom": 0, "magnetic_order": "none"}, "notes_on_the_results": {"notes": ["At Ru, a coarser mesh of k-points changes the quadrupole coupling by 0.01 mm/s.", "By Löwdin's projections, Ru's d orbitals hold 7.59 electrons, and dxy + dx²−y² − (dxz + dyz)/2 − dz² is +0.01, with z along the axis of Vzz. These counts move charge from anions to cations, so they compare only between sites with like neighbours, and to about 0.03 electron. A positive imbalance makes Vzz more positive, but uneven p orbitals, which aren't counted, often outweigh it.", "The remaining notes are on the crystal's structure and ground state.", "Learned potentials relaxed some other structures of this formula and put them higher, and DFT didn't calculate them, so one may still be lower."]}, "run_times": {"this_property": ["r²SCAN single point with electric field gradients (8 atoms, 4,000 k-points): 17 s on 16 vCPUs (AMD EPYC).", "r²SCAN single point with electric field gradients (8 atoms, 1,728 k-points): 27 s on 4 vCPUs (AMD EPYC).", "r²SCAN single point (8 atoms, 800 k-points): 20 s on 4 vCPUs (AMD EPYC).", "Together these used 7.7 vCPU-minutes."]}}